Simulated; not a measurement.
{"formula": "CdGeAs2", "space_group": "I-42d", "property": "second-order optical susceptibility", "method": {"name": "r²SCAN perturbation theory to third order, for the electrons at low frequency with the ions held, on the structure from r²SCAN+rVV10", "program": "The DFT code, with our own scripts for the figures over directions", "known_error": "The error of these figures isn't known, since our tests against measurement counted no such run."}, "notes": ["The response has local fields but no excitons, and keeps r²SCAN's own gap, which is about 0.2 eV on its k-mesh, though a mesh can miss the band edges."], "caution": "Some of these results are doubtful; see the notes after them.", "values": {"powder_d_pm_per_V": null, "largest_d_with_pump_and_harmonic_polarised_alike_pm_per_V": null}, "structure": {"cell": {"a": 5.956, "c": 11.243}, "sites": [["Cd", "4a", 0, 0, 0], ["Ge", "4b", 0, 0, 0.5], ["As", "8d", 0.2784, 0.25, 0.125]], "relaxed_in": "r²SCAN+rVV10", "starting_structure": "a calculated one from the Materials Project"}, "ground_state": {"method": "r²SCAN+rVV10", "program": "dft", "energy_above_hull_meV_per_atom": 0, "magnetic_order": "none"}, "notes_on_the_results": {"notes": ["This run failed a check, so its figures are only in these notes, as calculated, and aren't given as values. In r²SCAN+rVV10 the gap is only 0.16 eV, which is too small for us to rely on a response of third order. In r²SCAN+rVV10 the least direct gap is only 0.16 eV, which is too small for us to rely on a response of third order. The program's own bound on the numerical error of its third-order response, in r²SCAN, stayed over a quarter of the largest entry on the meshes that were tried.", "d = χ⁽²⁾/2 in pm/V, with x, y and z along a, b and c: d₁₄ = +275, and symmetry gives the rest.", "Kurtz and Perry's root mean square over orientations, as for a powder, is 233 pm/V. With the pump and its harmonic polarised alike, d reaches 318 pm/V, at θ = 55° from z and φ = 45° from x.", "The electrons' refractive index at low frequency is 3.688 for light polarised across c and 3.627 along it. Miller's ratio, the powder's d over the cube of the mean susceptibility of 12.5, is 0.121 pm/V.", "The k-points, the basis and the real-space grids leave an error of up to about 100% of the largest entry of χ⁽²⁾. That is the program's own bound, whose part from the k-points was 2 to 25 times the true error in our tests.", "The remaining notes are on the crystal's structure and ground state.", "In r²SCAN+rVV10, a gap as narrow as this crystal's is often half the real one, or less."]}, "run_times": {"this_property": ["r²SCAN DFPT Raman tensors and χ⁽²⁾ with their ground state, 2 runs (8 atoms): 16 min (4×4×4 k-mesh, 6×6×6 k-mesh for the field's response in a reduced basis) and 49 min (5×5×5 k-mesh, 640-point k-mesh for the field's response in a reduced basis) on 16 vCPUs (AMD EPYC)."]}}